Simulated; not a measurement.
{"material": "amorphous Ge₄₀Se₃₉S₂₁", "nominal_atomic_percent": {"Ge": 40.0, "S": 21.0, "Se": 39.0}, "how_its_cells_were_made": "A learned potential (a NEP) cooled 6 melts of about 100 atoms (starting temperature 1200 K) at 0.7 K/ps, under 0.3 GPa, and another, PET-MAD, annealed them. VASP, in r²SCAN+rVV10 without spin, then relaxed each glass's atoms and volume at 0 K. The melts were cooled under a load, which was chosen to bring six trial glasses near their measured densities. So fast a quench leaves more disorder than a real glass has, and the composition may really crystallise or unmix.", "cell": "Number 2 of 6. One cell's values scatter about the glass's.", "atoms_in_the_cell": {"Ge": 40, "S": 21, "Se": 39}, "structure": {"method": "A learned potential's quench, last relaxed in r²SCAN+rVV10 by our DFT code.", "cubic_cell_side_angstrom": 13.918, "positions_angstrom": {"Ge": [[9.05, 5.03, 8.94], [6.83, 5.83, 2.31], [2.77, 0.25, 10.7], [8.46, 8.6, 8.97], [3.33, 10.54, 12.51], [4.12, 12.75, 2.02], [13.9, 5.41, 5.75], [13.28, 1.08, 10.99], [7.9, 12.51, 9.56], [13.69, 11.61, 11.24], [9.57, 13.09, 3.17], [12.29, 3.5, 2.78], [0.38, 11.53, 5.58], [1.92, 4.79, 2.7], [0.76, 8.17, 12.26], [0.22, 12.59, 8.99], [7.73, 1.9, 12.08], [8.71, 3.93, 3.94], [1.81, 3.22, 12.4], [11.69, 6.93, 8.34], [5.86, 3.59, 7.22], [12.63, 0.53, 4.72], [9.63, 8.31, 4.04], [3.63, 10.4, 4.44], [4.74, 6.21, 8.36], [2.83, 3.56, 6.13], [10.37, 7.56, 11.79], [1.07, 10.62, 2.05], [9.55, 0.92, 5.98], [6.81, 10.58, 3.28], [9.81, 12.93, 12.65], [11.58, 4.48, 5.0], [4.37, 9.73, 8.94], [4.52, 1.38, 13.62], [4.57, 7.3, 11.56], [10.3, 5.88, 0.89], [8.02, 10.87, 6.8], [3.86, 4.63, 1.02], [9.8, 1.81, 9.46], [11.82, 10.23, 12.85]], "S": [[9.15, 1.4, 3.75], [6.67, 3.68, 2.84], [5.14, 0.8, 1.74], [11.21, 12.1, 0.2], [13.57, 0.91, 8.81], [2.79, 9.36, 2.65], [0.9, 13.59, 12.02], [2.47, 5.23, 12.97], [5.8, 4.5, 9.3], [7.57, 0.89, 9.93], [5.18, 9.67, 11.15], [4.55, 5.26, 6.19], [11.04, 12.9, 5.1], [11.49, 5.98, 12.86], [1.5, 10.07, 10.92], [2.39, 1.87, 0.16], [1.19, 4.23, 7.39], [9.88, 9.06, 13.33], [5.56, 9.32, 4.67], [0.72, 13.74, 5.5], [9.47, 12.3, 8.04]], "Se": [[9.53, 7.07, 7.27], [4.68, 13.53, 11.98], [2.22, 10.18, 6.31], [2.66, 12.8, 8.77], [13.21, 10.74, 3.64], [1.87, 12.69, 1.18], [13.46, 7.5, 6.93], [11.3, 7.1, 2.65], [12.87, 1.17, 2.49], [11.71, 8.62, 10.08], [3.01, 8.18, 13.33], [2.25, 2.76, 4.02], [2.81, 2.59, 10.33], [8.04, 6.25, 0.31], [4.81, 6.81, 1.67], [13.31, 3.06, 12.21], [11.87, 2.27, 6.19], [13.71, 9.32, 0.45], [8.32, 6.86, 10.82], [12.99, 11.15, 7.5], [3.91, 12.73, 4.36], [7.54, 12.4, 4.7], [10.31, 3.56, 1.36], [5.9, 3.17, 12.92], [8.41, 11.32, 11.53], [11.59, 4.76, 9.17], [1.62, 6.5, 4.34], [7.8, 6.57, 4.34], [11.13, 13.79, 10.79], [4.27, 1.85, 7.01], [2.92, 7.11, 9.5], [6.07, 11.81, 8.22], [8.36, 0.44, 13.84], [8.54, 9.54, 2.17], [9.49, 3.3, 11.45], [6.13, 8.08, 7.91], [13.85, 4.58, 1.36], [8.05, 3.43, 6.54], [5.67, 11.15, 1.25]]}}, "density": {"method": "The volume that VASP's r²SCAN+rVV10 gave after the learned potential's quench.", "known_error": "It was about 4% under the measured density in 32 chalcogenide glasses and films.", "g_per_cm3": 4.1}, "thermal_conductivity": {"method": "Calculated by the harmonic theory of Allen and Feldman, in r²SCAN+rVV10 without spin, by our plane-wave PAW DFT code. That relaxed the cell's atoms again at its volume, to 0.003 eV/Å, and found its force constants by perturbation theory, at 300 eV and Γ. They were interpolated to 4×4×4 wavevectors, with the long-ranged forces of the Born charges. A mode's diffusivity sums its couplings to the others by the heat flux, and we gave that sum's delta function a Gaussian's standard deviation of 0.47 meV, which is four spacings of the lower half of the modes. The modes have Bose–Einstein statistics, and the structure is frozen at every temperature. Anharmonicity, the long free paths of sound waves, any electrons' heat and a film's interfaces are left out.", "known_error": "It usually reads low, and it failed its check on changes. For about 35 chalcogenide glasses and films at room temperature, it gave a median of about 0.75 of the measured value, and 0.6 to 1.15 for eight in ten. Most bulk selenides read about 0.7, as did Ge₂Sb₂Te₅, the best-measured film, while one laboratory's films and two Te-rich glasses mostly read high. It followed the changes among bulk Ge–Ga–Se glasses, but among like tellurides it did worse than assuming none. Other temperatures are unchecked, and many such glasses soften or crystallise below 600 K.", "at_300_k_w_per_m_k": 0.171, "along_x_y_and_z_at_300_k_w_per_m_k": [0.195, 0.147, 0.169], "by_temperature_w_per_m_k": {"100 K": 0.147, "150 K": 0.159, "200 K": 0.166, "250 K": 0.169, "300 K": 0.171, "400 K": 0.173, "500 K": 0.173, "600 K": 0.174}}, "dielectric_response": {"method": "Perturbation theory in r²SCAN+rVV10 by our DFT code, on one shifted k-point, with the ions' part from the harmonic modes at Γ. One soft mode can dominate that part in a cell.", "known_error": "These weren't checked against measurements, and defect levels in a quenched cell's gap can inflate them. In 99 chalcogenide cells the electronic constant was a median 6% above that of a method in VASP, and the static one 9%.", "electronic_dielectric_constant": 7.86, "static_dielectric_constant": 14.2, "mean_born_charges_e": {"Ge": 2.36, "S": -1.8, "Se": -1.45}}, "run_times": ["r²SCAN+rVV10 relaxation, perturbation theory with a field and Allen–Feldman sums in our DFT code (100 atoms): 829 s on 16 vCPUs (AMD EPYC)."]}